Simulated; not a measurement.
{"title": "Later ligand exchange, on hydroxylated monoclinic HfO₂(-111), with 2.3 terminal OH and 2.3 bridging OH per nm²: first AlCl₃ monomer binds at O–H and loses Cl as HCl; and in this step the grafted group loses Cl as HCl to another O–H", "sort": "later ligand exchange", "process": "Steps of this sort occur in a precursor's half-cycle of atomic layer deposition. These molecules and this surface are one of many combinations that were calculated for comparison, and need not be a working process.", "equation": "O–H* + O–AlCl₂* → (O)₂AlCl* + HCl", "notation": "A star marks what is bound to the surface. The atoms before a grafted atom count the surface's hydrogens that its ligands have taken, and it may be bonded to more.", "surface": "hydroxylated monoclinic HfO₂(-111), with 2.3 terminal OH and 2.3 bridging OH per nm², carrying the product of O–H* + AlCl₃ → O–AlCl₂* + HCl. Its Al atom is bonded to one O and one OH of the face's own", "molecules": ["AlCl₃, aluminium trichloride", "HCl, hydrogen chloride"], "series": [{"series": "on several surfaces: first AlCl₃ monomer binds at X–H and loses Cl as HCl; and in this step the grafted group loses Cl as HCl to another X–H", "what_changes": "the surface", "here": "hydroxylated monoclinic HfO₂(-111), with 2.3 terminal OH and 2.3 bridging OH per nm²"}, {"series": "on hydroxylated monoclinic HfO₂(-111), with 2.3 terminal OH and 2.3 bridging OH per nm²: first MCl₃ binds at O–H and loses Cl as HCl; and in this step the grafted group loses Cl as HCl to another O–H", "what_changes": "the central atom M", "here": "Al"}, {"series": "on hydroxylated monoclinic HfO₂(-111), with 2.3 terminal OH and 2.3 bridging OH per nm²: first AlL₃ binds at O–H and loses L as HL; and in this step the grafted group loses L as HL to another O–H", "what_changes": "the ligand L", "here": "Cl"}, {"series": "on hydroxylated monoclinic HfO₂(-111), with 2.3 terminal OH and 2.3 bridging OH per nm²: AlCl₃ monomer loses one Cl after another, the first as it arrives from the gas", "what_changes": "the number of ligands already lost", "here": 1}], "method": {"slab": "The slab was cut from the bulk crystal, with 3 trilayers, of which the lowest is held. Water was split on it, at places that were sought with the learned potential PET-MAD and ranked in r²SCAN+rVV10. Its back has the same ending, which is held too. The cell has r²SCAN+rVV10's own lattice constants. A terminal OH can lean over to bridge two Hf at almost no change of energy, so an adsorbate can move it. On the like face of ZrO₂ every OH is bridging. For this record DFT relaxed all but the 45 held atoms of the slab's 128 (AlHf₃₆H₁₁O₇₈Cl₂), in a periodic cell of 11.87 by 12.09 Å at 114° (1.31 nm²) that is 25 Å high. Any DFT that went into making the slab beforehand, as for its lattice constants, was done in our DFT code, another plane-wave PAW code.", "dft": "Plane-wave PAW DFT in VASP 6.6.1, with a cutoff of 500 eV, the Γ point alone, Gaussian smearing of 0.01 eV and a dipole correction. Each gas is one molecule in a box, at the same cutoff. The PAW datasets are VASP's Al, Cl_h, H_GW, Hf_sv_GW and O_GW_new, whose projectors are applied in real space on slabs. Structures were converged on r²SCAN+rVV10's own forces, to 0.03 eV/Å unless a doubt says otherwise, by our optimiser, in which a learned potential only chooses the next point. Each energy is then a single point from a fresh start, with its total moment held at a whole number. Where a closed shell on a slab had orbitals that polarise easily, or a narrow gap, a start with opposed moments was tried too, and a triplet if that won, if the gap was narrow or, in r²SCAN+rVV10, if one atom had filled and empty levels close together. A molecule with a small gap was tried at other total moments. Other methods began from r²SCAN+rVV10's moments, and on a slab kept an open shell's total. The lowest state is given, and that search can miss a lower one. The values in HSE06-D3(BJ), rev-vdW-DF2 and RPBE are such single points on r²SCAN+rVV10's structures, and not those methods' own minima or saddles. RPBE has no dispersion term, so can put a state that dispersion binds, as it does a large adsorbed molecule, far too high. The values on a finer k-mesh are single points on the same structures. Short launches in RPBE start each run, seed its spins, and print the charges of r²SCAN+rVV10's orbitals, which they then hold still. Their energies and forces, of which VASP can warn, aren't used.", "search": "Paths were searched with the potential PET-MAD (PET-MAD-S 1.6, learned from r²SCAN without spin), with D3(BJ) added. From 2 choices of reacting atoms it relaxed 160 poses with the bonds half made, tried to climb from 2 of them to saddles, and drove the bonds from 20 other starts, and found 20 paths, repeats included. A second learned potential made 66 further searches for saddles. One of the lowest paths was then tried in DFT. Each saddle has a negative curvature in DFT, and was followed down on both sides. A lower path, or another reaction altogether, may exist.", "zero_point_terms": "They are harmonic, from the vibrations of 8 atoms at and around the reacting bonds, with all the others held. Each is for r²SCAN+rVV10's own states, and needn't suit a method whose value is between others. DFT's are from central differences of 0.03 Å, which soften the turning of an X–H, so that a free H₂'s or HF's reads up to about 200i cm⁻¹. "}, "known_errors": ["This sort of step missed our check against measurements. Against 4 measured apparent activation energies, of silanes with silica's OH and of water with Al–CH₃, with zero-point terms added, r²SCAN+rVV10 was off by 0.27 eV on average (31% of their mean size), and too low in 2. On the same structures the error was 0.26 eV (30%) in HSE06-D3(BJ), 0.28 eV (33%) in rev-vdW-DF2, 0.48 eV (56%) in RPBE. Of 5 differences over 0.3 eV between those cases, r²SCAN+rVV10 had the right sign in 3, and was off by 0.45 eV (55%) on average. One reference was measured in supercritical CO₂, and one is our slope through two measured rates. No barrier of a metal precursor, or on a nitride, was checked. As a rough test of energies, one molecule's ligand exchanges in r²SCAN+rVV10 released this share of a whole cycle's measured heat, which includes the film's condensation: 72% for Al₂O₃. These checks, and any counts of repeated searches, are from calculations in our DFT code, another code. On our DFT code's structures for 81 cases, VASP's barriers and energies differed from that code's by a mean 0.016 eV in r²SCAN+rVV10 (1.4% of their mean size), by 0.009 eV or less in HSE06-D3(BJ) and RPBE (under 1%), and by 0.031 eV in rev-vdW-DF2 (3%). In the 38 quickest of 64 cases that were repeated whole, r²SCAN+rVV10's values differed by a median 0.013 eV (1%). But three of those searches ended with another path or site, and had values up to fourfold, or 1.5 eV, apart.", "In 97 random steps of this kind, searched with one potential, a second search with twice the tries found a path more than 0.1 eV lower, or one with no barrier, in 16, where barriers averaged 0.9 eV. Three slower ones hadn't ended, and neither search can find a mechanism that wasn't among its routes.", "In our DFT code, a finer k-mesh moved barriers and reaction energies by under 0.01 eV on average (under 1%), and by 0.17 eV at most.", "Energies are electronic ones, extrapolated to no smearing, with no zero-point, thermal or entropy terms and no spin–orbit coupling. They hold for this slab and coverage, and the slab's size wasn't varied for this case."], "doubts": ["Some of these results are doubtful; see the notes after them."], "reacting_bonds": {"site_and_mechanism": "at an OH bonded to one Al and one Hf, with that group's own hydrogen", "bonds_to_form": ["H123–Cl127"], "bonds_to_break": ["O120–H123"], "bonds_free_to_break_or_stay": ["Hf108–Cl127", "Al126–Cl127"]}, "outcome": "Two saddles were found on the path. The path's largest rise is from the surface before the step to the products apart.", "values": [{"quantity": "barrier", "definition": "The energy of saddle 2 less that of the surface before the step. It's the path's largest rise from a minimum to a later saddle.", "eV": {"r²SCAN+rVV10": 1.9, "HSE06-D3(BJ)": 1.89, "rev-vdW-DF2": 1.78, "RPBE": 1.71, "r²SCAN+rVV10 on a finer k-mesh": 1.9}, "agreement": "The slab's 3 methods with dispersion span 0.12 eV, or 6% of r²SCAN+rVV10's value.", "zero_point_term_to_add_eV": {"r²SCAN+rVV10": -0.11}}, {"quantity": "reverse barrier, out of an earlier well", "definition": "The energy of saddle 1 less that of intermediate 1. It's the largest such rise on the way back from the path's end. Intermediate 1 comes before the step's own change is complete, and from the path's end back to it the largest rise is only 0.24 eV in r²SCAN+rVV10.", "eV": {"r²SCAN+rVV10": 1.06, "HSE06-D3(BJ)": 1.11, "rev-vdW-DF2": 0.94, "RPBE": 0.92, "r²SCAN+rVV10 on a finer k-mesh": 1.05}, "agreement": "The slab's 3 methods with dispersion span 0.17 eV, or 16% of r²SCAN+rVV10's value.", "zero_point_term_to_add_eV": {"r²SCAN+rVV10": -0.04}}, {"quantity": "largest rise", "definition": "Each method's own largest rise from one state to a later one, between the reactants and the products, among the states that it calculated. In r²SCAN+rVV10 it's from the surface before the step to the products apart.", "eV": {"r²SCAN+rVV10": 2.34, "HSE06-D3(BJ)": 2.32, "rev-vdW-DF2": 2.14, "RPBE": 1.71, "r²SCAN+rVV10 on a finer k-mesh": 2.34}, "agreement": "The slab's 3 methods with dispersion span 0.20 eV, or 9% of r²SCAN+rVV10's value.", "zero_point_term_to_add_eV": {"r²SCAN+rVV10": -0.15}}, {"quantity": "reaction energy", "definition": "The energy of the products apart less that of the surface before the step. It's negative where the step releases energy. The surface after was relaxed from this path's end, and may not be in its lowest form.", "eV": {"r²SCAN+rVV10": 2.34, "HSE06-D3(BJ)": 2.32, "rev-vdW-DF2": 2.14, "RPBE": 1.61, "r²SCAN+rVV10 on a finer k-mesh": 2.34}, "agreement": "The slab's 3 methods with dispersion agree on the sign, and span 0.20 eV, or 9% of r²SCAN+rVV10's value. RPBE, without dispersion, has the same sign as r²SCAN+rVV10.", "zero_point_term_to_add_eV": {"r²SCAN+rVV10": -0.15}}, {"quantity": "reaction energy before anything leaves", "definition": "The energy of the path's end less that of the surface before the step.", "eV": {"r²SCAN+rVV10": 1.65, "HSE06-D3(BJ)": 1.65, "rev-vdW-DF2": 1.55, "RPBE": 1.54, "r²SCAN+rVV10 on a finer k-mesh": 1.65}, "agreement": "The slab's 3 methods with dispersion agree on the sign, and span 0.10 eV, or 6% of r²SCAN+rVV10's value. RPBE, without dispersion, has the same sign as r²SCAN+rVV10.", "zero_point_term_to_add_eV": {"r²SCAN+rVV10": -0.09}}, {"quantity": "desorption energy of what leaves", "definition": "The energy of the products apart less that of the path's end. It includes the surface's relaxation afterwards, and no barrier to it was searched for.", "eV": {"r²SCAN+rVV10": 0.69, "HSE06-D3(BJ)": 0.67, "rev-vdW-DF2": 0.59, "RPBE": 0.07, "r²SCAN+rVV10 on a finer k-mesh": 0.68}, "agreement": "The slab's 3 methods with dispersion agree on the sign, and span 0.10 eV, or 14% of r²SCAN+rVV10's value. RPBE, without dispersion, has the same sign as r²SCAN+rVV10.", "zero_point_term_to_add_eV": {"r²SCAN+rVV10": -0.06}}], "rate_constants": {"about": "log₁₀ of rates in s⁻¹ over one saddle at one site, by harmonic transition-state theory. Each takes its method's energies, and r²SCAN+rVV10's quantum vibrations of the atoms that the zero-point terms cover, with those under 50 cm⁻¹ raised to that. The spread is that of the methods with dispersion. It isn't the whole error, since tunnelling, other paths, anharmonic motion and the other atoms' entropy are left out. None is given where a barrier is too low for the theory, or from a molecule that the method binds by under 3kT. They haven't been checked against measurements, and aren't rates of growth or etching.", "tables": [{"of": "From the surface before the step over saddle 2. The products lie above this saddle, so the whole step can be far slower.", "rates": [{"celsius": 100, "log10_per_second": {"r²SCAN+rVV10": -11.3, "HSE06-D3(BJ)": -11.2, "rev-vdW-DF2": -9.7, "RPBE": -8.8}, "spread_in_decades": 1.6}, {"celsius": 200, "log10_per_second": {"r²SCAN+rVV10": -6.1, "HSE06-D3(BJ)": -6.0, "rev-vdW-DF2": -4.9, "RPBE": -4.2}, "spread_in_decades": 1.2}, {"celsius": 300, "log10_per_second": {"r²SCAN+rVV10": -2.7, "HSE06-D3(BJ)": -2.7, "rev-vdW-DF2": -1.7, "RPBE": -1.1}, "spread_in_decades": 1.0}, {"celsius": 400, "log10_per_second": {"r²SCAN+rVV10": -0.4, "HSE06-D3(BJ)": -0.3, "rev-vdW-DF2": 0.5, "RPBE": 1.0}, "spread_in_decades": 0.9}]}, {"of": "Backwards from intermediate 1 over saddle 1.", "rates": [{"celsius": 100, "log10_per_second": {"r²SCAN+rVV10": -0.9, "HSE06-D3(BJ)": -1.6, "rev-vdW-DF2": 0.7, "RPBE": 0.9}, "spread_in_decades": 2.3}, {"celsius": 200, "log10_per_second": {"r²SCAN+rVV10": 2.1, "HSE06-D3(BJ)": 1.5, "rev-vdW-DF2": 3.3, "RPBE": 3.5}, "spread_in_decades": 1.8}, {"celsius": 300, "log10_per_second": {"r²SCAN+rVV10": 4.0, "HSE06-D3(BJ)": 3.6, "rev-vdW-DF2": 5.0, "RPBE": 5.2}, "spread_in_decades": 1.4}, {"celsius": 400, "log10_per_second": {"r²SCAN+rVV10": 5.4, "HSE06-D3(BJ)": 5.0, "rev-vdW-DF2": 6.3, "RPBE": 6.4}, "spread_in_decades": 1.3}]}]}, "notes": ["A separate search over sites and conformers found no product of this equation alone that lies more than 0.05 eV below this path's.", "The first search's path had its top at +1.90 eV from the surface before the step in r²SCAN+rVV10, and a saddle at which none of the step's bonds was clearly changing. So the search was repeated from another seed. That gave a path whose saddles and end reach +1.90 eV, and whose last energy, with any further reactions, is +2.34 eV. It was less sound or not clearly better, so this record gives the first. The first's last energy is +2.34 eV.", "HSE06-D3(BJ)'s exact exchange is on VASP's coarser grid (PRECFOCK = Fast). "], "states": {"about": "All of these are r²SCAN+rVV10's, unless a key names another method. An atom's number is its place in the cell, and a bonded neighbour is any atom within about 1.3 times the sum of the covalent radii, which at a saddle can be a mere contact. Energies count from the surface before the step, with any arriving gas far away. An imaginary wavenumber is from DFT's curvature along a direction that the optimiser's model gave, so its size is roughly a lower limit. Stiff vibrations are the harmonic ones above 1300 cm⁻¹, of the atoms around the reacting bonds alone. A slab's gap and edges are those of the whole thin slab at its k-points, surface states and underside included, so they aren't the material's own. Where a molecule has no bound empty level, its LUMO is a state of its box. The dipole is the whole cell's, and is positive where its positive end is on top. Bader's charges are from VASP's smooth valence density, in basins that critic2 found, and in tests lay up to 0.23 e from those of our DFT code (about 6% of Si's, and 10% of H's). ", "in_order": [{"state": "the surface before the step", "is": "a minimum", "energy_eV": 0.0, "lengths_Å": {"H123–Cl127": 4.05, "O120–H123": 0.97, "Hf108–Cl127": 2.83, "Al126–Cl127": 2.19}, "stiff_vibrations_per_cm": [3733], "bonded_neighbours_Å": {"Hf108": "O82 2.03, O95 2.08, O110 2.15, O87 2.15, O115 2.16, O113 2.24, Cl127 2.83", "O120": "H123 0.97, Al126 1.80, Hf97 2.21", "H123": "O120 0.97", "Al126": "O115 1.73, O120 1.80, Cl128 2.10, Cl127 2.19", "Cl127": "Al126 2.19, Hf108 2.83"}, "bader_charges_e": {"Hf108": 2.65, "O120": -1.43, "H123": 0.65, "Al126": 2.44, "Cl127": -0.78}, "gap_eV": {"r²SCAN+rVV10": 4.82, "HSE06-D3(BJ)": 5.93}, "band_edges_from_the_vacuum_eV": {"r²SCAN+rVV10": {"highest_filled": -7.47, "lowest_empty": -2.66}, "HSE06-D3(BJ)": {"highest_filled": -8.22, "lowest_empty": -2.29}}, "dipole_e_Å": -0.34}, {"state": "the path's start", "is": "a minimum", "energy_eV": 0.0, "lengths_Å": {"H123–Cl127": 4.04, "O120–H123": 0.97, "Hf108–Cl127": 2.83, "Al126–Cl127": 2.19}}, {"state": "saddle 1", "is": "a saddle", "energy_eV": 1.45, "lengths_Å": {"H123–Cl127": 2.03, "O120–H123": 1.0, "Hf108–Cl127": 4.06, "Al126–Cl127": 3.26}, "angles_deg": {"O120–H123–Cl127": 147, "Hf108–Cl127–H123": 79, "Al126–Cl127–H123": 42}, "stiff_vibrations_per_cm": [3141], "bonded_neighbours_Å": {"Hf108": "O82 1.99, O95 2.08, O87 2.12, O110 2.14, O113 2.15, O115 2.16", "O120": "H123 1.00, Al126 1.75, Hf97 2.22", "H123": "O120 1.00", "Al126": "O115 1.71, O120 1.75, Cl128 2.06", "Cl127": "Hf101 2.63"}, "bader_charges_e": {"Hf108": 2.65, "O120": -1.47, "H123": 0.66, "Al126": 2.42, "Cl127": -0.73}, "gap_eV": {"r²SCAN+rVV10": 4.61, "HSE06-D3(BJ)": 5.58}, "dipole_e_Å": -0.37, "other_bonds_since_the_reactants": "Hf101–Cl127 formed"}, {"state": "intermediate 1", "is": "a minimum", "energy_eV": 0.4, "lengths_Å": {"H123–Cl127": 2.19, "O120–H123": 0.99, "Hf108–Cl127": 4.13, "Al126–Cl127": 4.34}, "stiff_vibrations_per_cm": [3329], "bonded_neighbours_Å": {"Hf108": "O82 2.01, O95 2.07, O115 2.08, O113 2.14, O110 2.16, O87 2.17", "O120": "H123 0.99, Al126 1.80, Hf97 2.18", "H123": "O120 0.99", "Al126": "O115 1.77, O120 1.80, O112 1.81, Cl128 2.09", "Cl127": "Hf101 2.52"}, "bader_charges_e": {"Hf108": 2.66, "O120": -1.44, "H123": 0.65, "Al126": 2.45, "Cl127": -0.71}, "gap_eV": {"r²SCAN+rVV10": 4.27, "HSE06-D3(BJ)": 5.24}, "dipole_e_Å": -0.74, "other_bonds_since_the_reactants": "Hf101–Cl127 and O112–Al126 formed, and Hf106–O112 parted"}, {"state": "saddle 2", "is": "a saddle", "energy_eV": 1.9, "lengths_Å": {"H123–Cl127": 1.3, "O120–H123": 2.54, "Hf108–Cl127": 3.0, "Al126–Cl127": 3.6}, "angles_deg": {"O120–H123–Cl127": 148, "Hf108–Cl127–H123": 89, "Al126–Cl127–H123": 39}, "stiff_vibrations_per_cm": [2757], "bonded_neighbours_Å": {"Hf108": "O82 2.04, O95 2.06, O115 2.08, O87 2.17, O110 2.17, O113 2.24, Cl127 3.00", "O120": "Al126 1.73, Hf97 1.96", "H123": "Cl127 1.30", "Al126": "O120 1.73, O115 1.79, O112 1.84, Cl128 2.11", "Cl127": "H123 1.30, Hf108 3.00"}, "bader_charges_e": {"Hf108": 2.66, "O120": -1.42, "H123": 0.35, "Al126": 2.45, "Cl127": -0.33}, "gap_eV": {"r²SCAN+rVV10": 4.28, "HSE06-D3(BJ)": 5.38}, "dipole_e_Å": -0.47, "other_bonds_since_the_reactants": "O112–Al126 formed, and Hf106–O112 parted"}, {"state": "the path's end", "is": "a minimum", "energy_eV": 1.65, "lengths_Å": {"H123–Cl127": 1.32, "O120–H123": 3.58, "Hf108–Cl127": 2.88, "Al126–Cl127": 3.71}, "stiff_vibrations_per_cm": [2428], "bonded_neighbours_Å": {"Hf108": "O82 2.05, O95 2.06, O115 2.07, O87 2.16, O110 2.18, O113 2.22, Cl127 2.88", "O120": "Al126 1.71, Hf97 1.95", "H123": "Cl127 1.32", "Al126": "O120 1.71, O115 1.77, O112 1.83, Cl128 2.14", "Cl127": "H123 1.32, Hf108 2.88"}, "bader_charges_e": {"Hf108": 2.66, "O120": -1.41, "H123": 0.38, "Al126": 2.45, "Cl127": -0.38}, "gap_eV": {"r²SCAN+rVV10": 4.24, "HSE06-D3(BJ)": 5.33}, "dipole_e_Å": -0.36, "other_bonds_since_the_reactants": "O112–Al126 formed, and Hf106–O112 parted"}, {"state": "the surface after the step", "is": "a minimum", "bonded_neighbours_Å": {"Hf108": "O82 2.01, O95 2.06, O115 2.06, O87 2.15, O110 2.17, O113 2.22", "O120": "Al126 1.72, Hf97 1.93", "Al126": "O120 1.72, O115 1.79, O112 1.86, Cl128 2.10"}, "bader_charges_e": {"Hf108": 2.66, "O120": -1.4, "Al126": 2.45}, "gap_eV": {"r²SCAN+rVV10": 4.18, "HSE06-D3(BJ)": 5.28}, "band_edges_from_the_vacuum_eV": {"r²SCAN+rVV10": {"highest_filled": -7.2, "lowest_empty": -3.02}, "HSE06-D3(BJ)": {"highest_filled": -7.95, "lowest_empty": -2.67}}, "dipole_e_Å": -0.6, "other_bonds_since_the_reactants": "O112–Al126 formed, and Hf106–O112 parted"}, {"state": "the leaving gas", "is": "a molecule of HCl", "lengths_Å": {"H123–Cl127": 1.28}, "stiff_vibrations_per_cm": [2971], "bonded_neighbours_Å": {"H123": "Cl127 1.28", "Cl127": "H123 1.28"}, "bader_charges_e": {"H123": 0.28, "Cl127": -0.28}, "homo_lumo_gap_eV": {"r²SCAN+rVV10": 7.8, "HSE06-D3(BJ)": 8.31}}]}, "structures": {"about": "Positions in Å of the reacting groups and the atoms that hold them, with the vacuum along +z. The slab is periodic in its plane, so two bonded atoms may be printed a cell apart. The minima and saddles are r²SCAN+rVV10's.", "the path's start": "O82 5.99 6.26 13.59; O87 3.20 7.19 13.94; O95 6.28 8.76 14.87; Hf97 8.25 9.29 14.73; Hf101 5.14 10.58 14.82; Hf108 4.99 7.14 15.13; O110 4.06 5.23 15.40; O112 9.54 5.33 15.55; O113 3.90 9.06 15.50; O115 6.77 6.31 16.04; O120 8.06 8.69 16.85; H123 8.94 8.77 17.25; Al126 7.17 7.25 17.43; Cl127 5.09 7.73 17.90; Cl128 8.29 6.41 18.99", "saddle 1": "O82 5.99 6.20 13.57; O87 3.16 7.16 13.88; O95 6.28 8.74 14.78; Hf97 8.27 9.33 14.67; Hf101 5.14 10.55 14.98; Hf108 4.97 7.14 14.99; O110 4.05 5.26 15.40; O112 9.50 5.38 15.61; O113 3.88 8.92 15.49; O115 6.65 6.44 16.14; O120 8.08 8.95 16.84; H123 7.47 9.66 17.19; Al126 7.28 7.48 17.34; Cl127 5.56 10.23 17.56; Cl128 7.40 6.90 19.32", "saddle 2": "O82 5.94 6.20 13.58; O87 3.18 7.17 13.94; O95 6.23 8.72 14.73; Hf97 8.23 9.24 14.89; Hf101 5.15 10.53 14.79; Hf108 4.99 7.12 15.14; O110 4.00 5.21 15.39; O112 9.25 5.83 15.91; O113 3.90 9.03 15.53; O115 6.67 6.29 16.05; O120 8.13 8.51 16.70; H123 6.01 8.13 18.05; Al126 8.11 6.80 16.98; Cl127 4.80 7.66 18.08; Cl128 8.18 6.16 18.98", "the path's end": "O82 5.94 6.20 13.58; O87 3.17 7.18 13.94; O95 6.22 8.72 14.73; Hf97 8.23 9.26 14.86; Hf101 5.15 10.53 14.80; Hf108 4.98 7.13 15.14; O110 3.99 5.20 15.36; O112 9.23 5.87 15.96; O113 3.90 9.03 15.55; O115 6.65 6.31 16.04; O120 8.18 8.55 16.68; H123 5.63 6.71 18.39; Al126 8.06 6.87 16.96; Cl127 4.51 7.27 17.98; Cl128 7.72 6.24 18.98"}, "notes_on_the_results": {"doubts": ["At saddle 2 none of the step's own bonds is clearly forming or breaking: each is either well beyond a bond's length or little changed by the unstable mode, in which H123 moves most. So it's either a very loose saddle or that of another motion on the way, such as a group's turning. Values that rest on it are this path's, and a better path may lie lower."]}, "run_times": ["search for the lowest product with the learned potential PET-MAD and D3(BJ), 2 runs (128 to 130 atoms): 368 to 510 s each on 16 vCPUs (AMD EPYC).", "first guesses at the step's saddles with the learned potential PET-MAD and D3(BJ), 3 runs (128 to 130 atoms): 323 to 517 s each on 16 vCPUs (AMD EPYC, Intel Xeon).", "relaxations with a learned potential, and not DFT, 2 runs (126 to 128 atoms): 5 to 31 s each on one shared H100.", "checks of the proposed structures with the learned potential PET-MAD and D3(BJ), 2 runs (128 to 130 atoms): 37 to 41 s each on 8 vCPUs (AMD EPYC).", "r²SCAN+rVV10 relaxation in VASP, with the learned potential PET-MAD choosing the steps, 11 runs (126 to 128 atoms): 450 to 1,283 s each on 32 vCPUs (AMD EPYC, Intel Xeon).", "r²SCAN+rVV10 single point in VASP, after a rough start in RPBE, 32 runs (126 to 128 atoms): 350 to 1,505 s each on 32 vCPUs (AMD EPYC, Intel Xeon).", "r²SCAN+rVV10 relaxation of a molecule in VASP, with the learned potential PET-MAD choosing the steps, 3 runs (2 to 4 atoms): 59 to 78 s each on 8 vCPUs (AMD EPYC, Intel Xeon).", "r²SCAN+rVV10 single point of a molecule in VASP, after a rough start in RPBE, 5 runs (2 to 4 atoms): 47 to 102 s each on 8 vCPUs (AMD EPYC, Intel Xeon).", "relaxations with the learned potential PET-MAD and D3(BJ), 2 runs (126 to 128 atoms): 77 s each on 16 vCPUs (AMD EPYC, Intel Xeon).", "search for the step's paths with the learned potential PET-MAD and D3(BJ), 2 runs (128 atoms): 2,197 to 3,417 s each on 16 vCPUs (AMD EPYC).", "searches for saddles and their ends with a learned potential, and not DFT, 4 runs (128 atoms): 7 to 57 s each on one shared H100.", "r²SCAN+rVV10 search for saddles and their ends in VASP, with the learned potential PET-MAD choosing the steps, 2 runs (128 atoms): 21,869 to 28,660 s each on 32 vCPUs (AMD EPYC).", "rev-vdW-DF2 single point of a molecule in VASP, after a rough start in RPBE, 2 runs (2 atoms): 35 to 45 s each on 8 vCPUs (AMD EPYC, Intel Xeon).", "RPBE single point of a molecule in VASP, after a rough start in RPBE, 2 runs (2 atoms): 24 s each on 8 vCPUs (AMD EPYC, Intel Xeon).", "HSE06-D3(BJ) single point of a molecule in VASP, after a rough start in RPBE, 2 runs (2 atoms): 34 to 35 s each on 8 vCPUs (AMD EPYC, Intel Xeon).", "rev-vdW-DF2 single point in VASP, after a rough start in RPBE, 11 runs (126 to 128 atoms): 295 to 738 s each on 16 vCPUs (AMD EPYC, Intel Xeon).", "RPBE single point in VASP, after a rough start in RPBE, 11 runs (126 to 128 atoms): 210 to 696 s each on 16 vCPUs (AMD EPYC, Intel Xeon).", "HSE06-D3(BJ) single point in VASP, after a rough start in RPBE, 11 runs (126 to 128 atoms): 979 to 6,498 s each on 32 vCPUs (AMD EPYC, Intel Xeon).", "r²SCAN+rVV10 force constants by finite differences in VASP, 11 runs (126 to 128 atoms): 2,849 to 9,409 s each on 32 vCPUs (AMD EPYC, Intel Xeon).", "r²SCAN+rVV10 force constants by finite differences in VASP, 2 runs (2 atoms): 234 to 571 s each on 8 vCPUs (AMD EPYC, Intel Xeon)."]}